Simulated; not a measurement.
{"formula": "AlP", "space_group": "F-43m", "property": "the elastic constants, and the bulk, shear and Young's moduli", "method": {"name": "small strains, starting from the crystal as relaxed in r²SCAN", "program": "VASP 6.6.1", "run_in": "r²SCAN", "as_run": ["VASP strained the relaxed crystal, in r²SCAN."], "in_general": "The cell is strained slightly along each independent direction, its atoms are relaxed, and the elastic constants are read from the stresses, in the ground state's own method and magnetic order. The moduli are Hill's means for a dense polycrystal at 0 K. They say how a perfect crystal gives at first, and nothing of when it yields or breaks. Our DFT code, VASP or ABINIT gives the forces and stresses, and our own scripts fit the constants to them. Outside our DFT code they also relax the atoms, and they correct VASP's stress for its cutoff."}, "notes": ["VASP strained the relaxed crystal, in r²SCAN."], "structure": {"cell": {"a": 5.476}, "sites": [["Al", "4a", 0, 0, 0], ["P", "4c", 0.25, 0.25, 0.25]], "relaxed_in": "r²SCAN", "starting_structure": "a measured one from the Crystallography Open Database"}, "values": {"bulk_modulus_in_GPa": 90, "shear_modulus_in_GPa": 52, "Young's_modulus_in_GPa": 130}, "notes_on_the_results": {"notes": ["Elastic constants in GPa (atoms relaxed under strains of about 1%): C₁₁ = 137, C₁₂ = 66.8, C₄₄ = 66.9.", "A polycrystal, by Hill's mean: bulk modulus 90.3 GPa, shear modulus 51.8 GPa, Young's modulus 130 GPa, Poisson's ratio 0.26."]}, "run_times": {"this_calculation": ["The learned potential PET-OMat, finite-difference Hessian to precondition DFT's relaxation, 2 runs (2 atoms): 9 to 10 s each on 4 vCPUs (AMD EPYC).", "VASP, r²SCAN relaxation in a fixed cell for the elastic constants, 2 runs (2 atoms, 432 k-points, 2 steps): 50 to 65 s each on 4 vCPUs (Intel Xeon).", "Together these used 8.9 vCPU-minutes."]}}